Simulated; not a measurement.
{"formula": "TmSb", "space_group": "Fm-3m", "property": "surface energy and work function", "of": {"face": "(1 0 0)", "termination": "TmSb, with TmSb at 3.04 Å beneath it as cut"}, "method": {"name": "r²SCAN+rVV10 on a slab", "program": "our DFT code", "known_error": "In our r²SCAN tests, work functions were 0.2 eV too low on average and up to 0.7 (37 faces of 16 crystals), and five elements' mean surface energies within 21% of measurement; compounds' are untested."}, "notes": ["The surface stress is rough: in our test on one face of a metal, it went from 0.8 to 1.9 N/m with the mesh and the thickness.", "The cut breaks 10.8 Tm–Sb (3.04 Å) bonds per nm², for the two new faces together.", "The slab is bare and stoichiometric. A learned potential (PET-OMat) chose its cut and starting positions, from which r²SCAN+rVV10 relaxed it. A reconstruction may have been missed, and no other thickness was tried.", "The values leave out spin–orbit coupling.", "The remaining notes are on the crystal's structure and ground state.", "Tm is calculated as trivalent, with its 4f electrons held in the core, so their moment and levels are left out. Its PAW file is pslibrary's, regenerated with an added f projector that was set by agreement with VASP.", "The ground state's values with spin–orbit coupling are our DFT code's without it, plus the changes that VASP finds in r²SCAN, since our DFT code can't add it with our PAW files that hold 4f electrons in the core."], "structure": {"cell": {"a": 6.083}, "sites": [["Tm", "4a", 0, 0, 0], ["Sb", "4b", 0.5, 0.5, 0.5]], "relaxed_in": "r²SCAN+rVV10", "starting_structure": "a measured one from the Crystallography Open Database", "slab": {"atoms": 10, "thickness_A": 15.2, "surface_cell": {"a": 4.3, "b": 4.3, "gamma": 90.0}}}, "values": {"surface_energy_J_per_m2": 0.79, "work_function_eV": 4.18, "tensile_surface_stress_averaged_over_directions_N_per_m": 1.2, "outer_atoms_move_out_from_slab_middle_A": {"Tm": -0.12, "Sb": 0.12}}, "ground_state": {"method": "r²SCAN+rVV10", "program": "our DFT code", "energy_above_hull_meV_per_atom": 0, "magnetic_order_without_4f_moments": "none"}, "run_times": {"this_property": ["The learned potential PET-OMat, first guess at the structure, which DFT may not use (2 atoms): 10 s on 4 vCPUs (AMD EPYC).", "The learned potential PET-OMat, screening and relaxations of candidate slabs, 3 runs (at most 112 atoms): from 15 s (1 face) to 25 s (8 faces) on 16 vCPUs (Intel Xeon), summing to 59 s.", "Our DFT code, r²SCAN+rVV10 relaxation in a fixed cell, 5 runs (cell with vacuum): from 9 s (10 atoms, 81 k-points, 4 steps) to 50 s (28 atoms, 30 k-points, 4 steps) on 16 vCPUs (AMD EPYC), summing to 2.3 min.", "Our DFT code, r²SCAN+rVV10 single point, 5 runs: from 22 s (10 atoms, 169 k-points, cell with vacuum) to 76 s (4 atoms, 1,976 k-points) on 4 vCPUs (AMD EPYC), summing to 3.9 min.", "Our DFT code, r²SCAN+rVV10 single point, 4 runs (cell with vacuum): from 19 s (14 atoms, 117 k-points) to 80 s (28 atoms, 63 k-points) on 16 vCPUs, summing to 2.6 min.", "Together these used 1.9 vCPU-hours.", "These runs were for 5 cuts of its faces together."]}}